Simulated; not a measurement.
{"formula": "BaSr2Mn2Si4O14", "space_group": "C2", "property": "surface energy and band edges", "of": {"face": "(1 1 0)", "terminations": ["half a plane of Sr, with Si at 0.58 Å beneath it as cut", "half a plane of Sr, with O at 0.49 Å beneath it as cut"]}, "method": {"name": "r²SCAN+U (U = 1.7 eV on Mn) on a slab", "program": "dft"}, "notes": ["The cut leaves half of one plane on each side, and a face that ends in a whole plane can have very different values.", "The cut breaks 9.3 Ba–O (2.67 to 3.02 Å), 9.3 Sr–O (2.44 to 2.75 Å), 2.3 Mn–O (2.14 Å) and 2.3 Si–O (1.67 Å) bonds per nm², for the two new faces together.", "The slab's two sides differ, so its energy and stress are their means, and any pair of numbers is in the order of the terminations.", "With a U, the d or f electrons at a face may have several states, and no other was sought.", "The slab is bare and stoichiometric. A learned potential (PET-OMat) chose its cut.", "The remaining notes are on the crystal's structure and ground state.", "In our tests on oxides, the gap in r²SCAN with a U missed measured ones by 0.5 eV on average, and was about as often too wide as too narrow.", "r²SCAN+U can choose the wrong magnetic order, or give one to a crystal that really has none."], "caution": "Some of these results are doubtful; see the notes after them.", "structure": {"cell": {"a": 14.665, "b": 7.789, "c": 5.165, "beta": 93.33}, "sites": [["Ba", "2a", 0, 0.0032, 0], ["Sr", "4c", 0.2039, 0.3246, 0.9814], ["Mn", "2a", 0, 0.53, 0], ["Mn", "2b", 0, 0.3366, 0.5], ["Si", "4c", 0.1309, 0.6532, 0.462], ["Si", "4c", 0.1742, 0.0303, 0.5141], ["O", "4c", 0.0599, 0.3533, 0.1929], ["O", "4c", 0.0621, 0.7055, 0.221], ["O", "4c", 0.0966, 0.146, 0.6347], ["O", "4c", 0.099, 0.5141, 0.6688], ["O", "4c", 0.1623, 0.8306, 0.6236], ["O", "4c", 0.184, 0.0348, 0.2088], ["O", "4c", 0.2272, 0.5886, 0.3301]], "relaxed_in": "r²SCAN+U (U = 1.7 eV on Mn)", "starting_structure": "a measured one from the Crystallography Open Database", "slab": {"atoms": 138, "thickness_A": 20.6, "surface_cell": {"a": 5.17, "b": 16.6, "gamma": 92.9}}}, "values": {"mean_surface_energy_J_per_m2": null, "ionisation_energy_eV": null, "electron_affinity_eV": null}, "ground_state": {"method": "r²SCAN+U", "program": "dft", "energy_above_hull_meV_per_atom": 0, "magnetic_order": "ferromagnetic", "kind_of_order_is_decided_in_this_method": false}, "notes_on_the_results": {"notes": ["As cut, the slab has an electric field inside, from a polar cut or from charge that passes between its sides, and it wasn't relaxed. Another termination of this face needn't have one. Such a field tilts a slab's levels, and makes its energy depend on its thickness. So its figures are unreliable, and none is given as a value.", "The remaining notes are on the crystal's structure and ground state.", "The magnetic order is undecided, since the lowest states are too close to rank with confidence."], "on_the_method": {"known_error": "None applies, since it gives no value."}}, "run_times": {"this_property": ["The learned potential PET-OMat, first guess at the structure, which DFT may not use (23 atoms): 11 s on 4 vCPUs (AMD EPYC).", "The learned potential PET-OMat, screening and relaxations of candidate slabs, 6 runs: from 85 s (at most 96 atoms, 1 face) to 10 min (at most 96 atoms, 12 faces) on 16 vCPUs, summing to 38 min.", "r²SCAN+U single point, 34 runs (spin-polarised): from 16 s (23 atoms, 48 k-points) to 17 min (115 atoms, 44 k-points, cell with vacuum) on 16 vCPUs (AMD EPYC), summing to 2.8 h.", "r²SCAN+U single point, 6 runs (spin-polarised, cell with vacuum): from 12 min (115 atoms, 44 k-points) to 62 min (138 atoms, 44 k-points) on 32 vCPUs, summing to 2.4 h.", "r²SCAN+U relaxation in a fixed cell, 13 runs (spin-polarised): from 43 s (23 atoms, 56 k-points, 6 steps) to 18 min (115 atoms, 21 k-points, cell with vacuum, 8 steps) on 16 vCPUs (AMD EPYC), summing to 86 min.", "HSE06 single point with band energies (23 atoms, 30 k-points, bands at 3 k-points, spin-polarised): 90 s on 16 vCPUs (AMD EPYC).", "r²SCAN+U single point with band energies (23 atoms, 30 k-points, bands at 1 k-point, spin-polarised): 35 s on 4 vCPUs (AMD EPYC).", "r²SCAN+U single point with band energies, 2 runs (138 atoms, spin-polarised, cell with vacuum): 10 min (9 k-points, bands at 14 k-points) and 14 min (12 k-points, bands at 22 k-points) on 16 vCPUs (AMD EPYC).", "HSE06 single point, 2 runs (spin-polarised, cell with vacuum): 2.1 h (92 atoms, 4 k-points) and 3.0 h (69 atoms, 8 k-points) on 32 vCPUs (AMD EPYC).", "HSE06 single point, unfinished (92 atoms, 8 k-points, spin-polarised, cell with vacuum): 10 h on 32 vCPUs (AMD EPYC).", "Together these used 643 vCPU-hours.", "These runs were for 9 cuts of its faces together."]}}